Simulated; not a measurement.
{"formula": "BaPd4F12", "space_group": "Im-3m", "property": "Bader charges", "method": {"name": "r²SCAN, with Bader's analysis of the density", "program": "our DFT code", "known_error": "In our tests on over 100 crystals, our DFT code's and VASP's mean charges of an element differed by 0.01 e in the median, and by about 0.3 e at most, in perchlorates, where our DFT code's match a calculation with all the electrons."}, "notes": ["A Bader charge is not an oxidation state: in a salt it's usually smaller, and in an alloy it also counts how the atoms share the space.", "Our own script averages the atoms' charges, and gives any maximum of the density on a bond between two like atoms of a non-metal or metalloid to those atoms.", "Electrons between the atoms, as in an electride, count as an atom's unless the density has a maximum there.", "The remaining notes are on the crystal's structure and ground state.", "Without a U, r²SCAN can turn an insulating oxide or halide with moments into a metal.", "r²SCAN can give a metal moments that are too large, or that the real one lacks, and can choose the wrong order."], "caution": "The crystal's structure or ground state is in some doubt; see the notes after the results.", "structure": {"cell": {"a": 8.28}, "sites": [["Ba", "2a", 0, 0, 0], ["Pd", "8c", 0.25, 0.25, 0.25], ["F", "24h", 0, 0.2372, 0.2372]], "relaxed_in": "r²SCAN", "starting_structure": "a calculated one from the Open Quantum Materials Database"}, "values": {"mean_charges_e": {"Ba": 1.74, "Pd": 1.5, "F": -0.64}, "mean_basin_volumes_Å3": {"Ba": 21.4, "Pd": 13.5, "F": 14.4}}, "ground_state": {"method": "r²SCAN", "program": "our DFT code", "energy_above_hull_meV_per_atom": 75, "magnetic_order": "antiferromagnetic"}, "notes_on_the_results": {"notes": ["The basins leave out 13% of the cell, where the density is under 0.001 electrons per bohr³.", "The remaining notes are on the crystal's structure and ground state.", "In its magnetic order, a distortion strains the crystal by up to 1.8% and shifts atoms by up to 0.02 Å, which is averaged out in the structure that is given."]}, "run_times": {"this_property": ["Our DFT code, r²SCAN single point with Bader charges (17 atoms, 768 k-points, spin-polarised): 1.8 min on 16 vCPUs (AMD EPYC)."]}}